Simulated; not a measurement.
{"property": "how strain changes a point defect's energies", "host": "fcc Ag", "formula": "Ag", "defect": "Ir on a site of Ag", "symbol": "Ir_Ag", "method": "Plane-wave PAW DFT, in a supercell of 108 sites with 6×6×6 k-points, Methfessel–Paxton smearing of 0.2 eV and the defect's own symmetry, at 0 K and without vibrations, dispersion or spin–orbit coupling. It started on that site and was rattled and relaxed, and no other site was searched. PBEsol relaxed the atoms to 0.005 eV/Å without strain, and to 0.01 at each strain of the series. r²SCAN and RPBE each moved the atoms again, without strain. Each method has its own lattice and elastic constants, and its cutoff's middle is 390 eV in PBEsol, 570 eV in r²SCAN and 390 eV in RPBE. Each relaxed cell was searched for lower electronic states of that symmetry. A strained one starts from the unstrained structure and magnetic order, so another form may come lower under strain. Dipoles come from the stress less the perfect supercell's, averaged over the defect's own symmetry.", "known_error": "On about 4×4×4 k-points the main method (PBEsol, or RPBE in Fe, Co and Ni) missed 63 measured volumes of solutes and vacancies in elemental metals by just over 25% of their mean size on average, with every clear sign right, which narrowly fails a mark that was set beforehand. It was worst in iron and for both vacancies that were checked, whose contractions came out about twice the measured ones. No compound was checked. The series' departures from straight lines depend on the k-mesh, and are unsure.", "definitions": "Strain and stress are positive in tension. The conventional cell's a lies along x and its b in the plane of x and y, and tensors are listed as xx, yy, zz, yz, xz and xy. The elastic dipole is minus the formation energy's slope in the strain, with the atoms' chemical potentials fixed. The relaxation volume is that energy's slope in the pressure, where 1 Å³ is 6.24 meV/GPa. It's the crystal's change of volume at a fixed number of sites. An atom's listed neighbours are only its nearest, and may leave out bonds that are over about a tenth longer. Under biaxial strain the crystal is a film on the named plane with a free face, and under uniaxial stress a bar along the named direction with free sides, both by linear elasticity.", "notes": ["In this host even 6×6×6 k-points leave a solute's relaxation volume somewhat uncertain. "], "host_crystal": {"space_group": "Fm-3m", "a_b_c_Å": {"PBEsol": [4.054, 4.054, 4.054], "r²SCAN": [4.105, 4.105, 4.105], "RPBE": [4.211, 4.211, 4.211]}, "volume_per_atom_Å3": {"PBEsol": 16.65, "r²SCAN": 17.29, "RPBE": 18.67}, "bulk_modulus_GPa": {"PBEsol": 119, "r²SCAN": 103, "RPBE": 74}, "elastic_constants_in_PBEsol_GPa": {"C11": 144, "C12": 106, "C44": 53}}, "structure_in_PBEsol": {"point_group_within_0.04_Å": "m-3m", "in_words": "One Ir has 12 Ag at 2.83 Å, and lies on a site of Ag, which in the perfect crystal has 12 neighbours at a mean 2.87 Å.", "nearest_atoms_Å": ["Ir 0.00 0.00 0.00", "Ag 0.00 -2.00 2.00", "Ag -2.00 2.00 0.00", "Ag -2.00 0.00 2.00", "Ag 0.00 2.00 2.00", "Ag 2.00 -2.00 0.00", "Ag -2.00 0.00 -2.00", "Ag 0.00 2.00 -2.00", "Ag 2.00 2.00 0.00", "Ag 2.00 0.00 -2.00", "Ag -2.00 -2.00 0.00", "Ag 2.00 0.00 2.00", "Ag 0.00 -2.00 -2.00"]}, "Bader_charges_and_volumes_in_PBEsol": "Ir -0.34 e and 18.8 Å³", "elastic_dipole_eV": {"PBEsol": [-2.7, -2.7, -2.7, 0.0, 0.0, 0.0], "r²SCAN": [-3.0, -3.0, -3.0, 0.0, 0.0, 0.0], "RPBE": [-3.0, -3.0, -3.0, 0.0, 0.0, 0.0]}, "relaxation_volume_Å3": {"PBEsol": -3.6, "r²SCAN": -4.7, "RPBE": -6.6}, "slopes_of_the_formation_energy": {"meV_per_%_of_biaxial_strain": {"(1 1 1)": {"PBEsol": 30, "r²SCAN": 33, "RPBE": 35}}, "meV_per_%_of_strain_under_uniaxial_stress": {"[1 0 0]": {"PBEsol": 4, "r²SCAN": 4, "RPBE": 5}}}, "agreement_of_the_methods": "Each of the defect's volumes and slopes has 3 methods. Of the 2 that aren't close to zero, they agree on every sign, and their range is a median 31% of the largest size.", "series_in_PBEsol": {"hydrostatic_pressure": {"volume_change_%": [-1.5, 0.0, 1.5], "pressure_GPa": [1.87, 0.0, -1.7], "defect": {"change_in_formation_energy_meV": [-39, 0, 40], "mean_distance_from_Ir_to_its_12_nearest_Ag_Å": [2.821, 2.834, 2.847]}}, "biaxial_strain_on_(1 1 1)": {"strain_%": [-2.0, -1.0, 0.0, 1.0, 2.0], "stress_GPa": [-4.72, -2.18, 0.0, 1.84, 3.35], "volume_change_per_unit_strain": 1.12, "defect": {"change_in_formation_energy_meV": [-25, -18, 0, 42, 97], "mean_distance_from_Ir_to_its_12_nearest_Ag_Å": [2.817, 2.825, 2.834, 2.843, 2.851]}}, "uniaxial_stress_along_[1 0 0]": {"strain_%": [-1.0, 0.0, 1.0], "stress_GPa": [-0.51, 0.0, 0.56], "volume_change_per_unit_strain": 0.15, "defect": {"change_in_formation_energy_meV": [-2, 0, 6], "mean_distance_from_Ir_to_its_12_nearest_Ag_Å": [2.833, 2.834, 2.835]}}}, "run_times": ["PBEsol relaxation, in the DFT code (108 atoms): 103 s on 16 vCPUs (Intel Xeon 6975P-C).", "PBEsol relaxation and search for lower states of the perfect supercell, in the DFT code (108 atoms): 148 s on 16 vCPUs (AMD EPYC).", "PBEsol relaxation and search for lower states, in the DFT code (108 atoms): 340 s on 16 vCPUs (Intel Xeon 6975P-C).", "PBEsol relaxations and searches for lower states under strain of the perfect supercell, in the DFT code, 2 runs (108 atoms): 435 to 941 s each on 16 vCPUs (AMD EPYC).", "PBEsol relaxations and searches for lower states under strain, in the DFT code, 2 runs (108 atoms): 912 to 1,337 s each on 16 vCPUs (Intel Xeon).", "PBEsol relaxations and searches for lower states under strain of the perfect supercell, in the DFT code, in which at least one calculation stopped for want of memory (108 atoms): 2,046 s on 16 vCPUs (AMD EPYC).", "PBEsol relaxations and searches for lower states under strain of the perfect supercell, in the DFT code (108 atoms): 1,536 s on 32 vCPUs (Intel Xeon).", "PBEsol relaxations and searches for lower states under strain, in the DFT code, in which at least one calculation stopped for want of memory (108 atoms): 716 s on 16 vCPUs (Intel Xeon 6975P-C).", "PBEsol relaxations and searches for lower states under strain, in the DFT code (108 atoms): 1,480 s on 32 vCPUs (AMD EPYC).", "r²SCAN relaxation and search for lower states of the perfect supercell, in the DFT code (108 atoms): 172 s on 16 vCPUs (AMD EPYC).", "r²SCAN relaxation and search for lower states, in the DFT code (108 atoms): 1,763 s on 16 vCPUs (Intel Xeon).", "RPBE relaxation and search for lower states of the perfect supercell, in the DFT code (108 atoms): 187 s on 16 vCPUs (AMD EPYC).", "RPBE relaxation and search for lower states, in the DFT code (108 atoms): 435 s on 16 vCPUs (Intel Xeon 6975P-C)."]}